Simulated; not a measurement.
{"material": "WSSe on PtSTe", "family": "stacked monolayers of transition-metal dichalcogenides", "design": {"first": "PtSTe", "second": "WSSe"}, "what": "The band offsets of one monolayer on another. The barrier for an electron is the second sheet's conduction edge less the first's, and for a hole the first's valence edge less the second's. Where a sheet's two faces are of different elements, the one named last faces the other sheet. A polar sheet's free structure may be given either way up. No sheet's stability was tested. Structures are Cartesian, in Å.", "method": "Each free sheet is relaxed in r²SCAN+rVV10 within its structure type, after a rough relaxation in PBEsol. Its band edges against the vacuum are HSE06's, with r²SCAN's shift by spin–orbit coupling. A slightly strained common cell, relaxed in r²SCAN+rVV10, adds the dipole that joining makes. It stands for a twisted or incommensurate stack, on which the spacing and binding depend. The sheets' mixing of states and screening of each other are left out, as are excitons, and an alloy is one ordered cell. All is in VASP, without spin polarisation.", "check_against_measurements": {"summary": "Five measured barriers for electrons, all between dichalcogenides of Mo, W or Pt, were missed by 0.07 eV on average, and the difference between two that share a sheet by 0.13 eV, against 0.29 for predicting no change. Three are differences of excitons' energies that neglect their binding, so are probably too small (Baranowski 2017, Catanzaro 2023, Zhao 2024), one is converted from a valence offset (Li 2021, with Goryca 2019's gaps), and the only one from tunnelling spectra was missed by 0.26 eV (Zhang 2025). No polar sheet, no sheet of Zr, Hf or Pd, and no gap or binding energy was checked.", "properties": {"barrier for electrons": {"bar": "missed, with only five measured junctions and four independent changes, where it asks for six of each (their error in a change was 0.13 eV, against 0.29 for predicting none)", "least_change_taken_as_resolved": "0.3 eV"}}, "failed": {"barrier for holes": "an error in a change of 1.12 eV, against a bar of 0.35 and 1.07 for predicting no change, mostly through three doubtful measurements among nine"}}, "caution": "Some of these results are doubtful; see the notes after them.", "first": {"name": "PtSTe", "formula": "PtTeS", "structure_type": "octahedra, like CdI₂", "edges_against_the_facing_vacuum_eV": {"r2SCAN": {"valence": -4.989, "conduction": -3.911}, "HSE06": {"valence": -5.158, "conduction": -3.717}, "HSE06_with_spin_orbit_shift": {"valence": -4.976, "conduction": -3.746}}, "edges_in_this_cell's_zone": ["Γ", "K"], "gap_eV": 1.23, "least_direct_gap_eV": 1.786, "vacuum_rise_from_far_to_facing_side_eV": -1.621, "before_relaxing": {"symbols": ["S", "Pt", "Te"], "cell": [[3.4463, 0.0, 0.0], [-1.72315, 2.984583, 0.0], [0.0, 0.0, 17.243592]], "positions": [[-0.0, 1.989722, 7.0], [0.0, 0.0, 8.359818], [1.72315, 0.994861, 10.243592]]}, "relaxed": {"symbols": ["S", "Pt", "Te"], "cell": [[3.755893, 0.0, 0.0], [-1.877947, 3.252699, 0.0], [0.0, 0.0, 16.6527]], "positions": [[-0.0, 2.168466, 7.0], [-0.0, 0.0, 8.208981], [1.877947, 1.084233, 9.6527]]}}, "second": {"name": "WSSe", "formula": "WSeS", "structure_type": "trigonal prisms, like MoS₂", "edges_against_the_facing_vacuum_eV": {"r2SCAN": {"valence": -5.272, "conduction": -3.432}, "HSE06": {"valence": -5.459, "conduction": -3.272}, "HSE06_with_spin_orbit_shift": {"valence": -5.229, "conduction": -3.325}}, "edges_in_this_cell's_zone": ["K", "K"], "gap_eV": 1.904, "least_direct_gap_eV": 1.904, "vacuum_rise_from_far_to_facing_side_eV": -0.709, "before_relaxing": {"symbols": ["S", "W", "Se"], "cell": [[3.1702, 0.0, 0.0], [-1.5851, 2.745474, 0.0], [0.0, 0.0, 17.387262]], "positions": [[0.0, 1.830316, 7.0], [0.0, 0.0, 8.583144], [0.0, 1.830316, 10.387262]]}, "relaxed": {"symbols": ["S", "W", "Se"], "cell": [[3.237731, 0.0, 0.0], [-1.618866, 2.803957, 0.0], [0.0, 0.0, 17.230382]], "positions": [[-0.0, 1.869305, 7.0], [-0.0, 0.0, 8.529773], [-0.0, 1.869305, 10.230382]]}}, "alignment": "type I, with both carriers lowest in PtSTe", "barriers_from_first_into_second_eV": {"electron": 0.417, "hole": 0.256}, "stack": {"principal_strains": [[-0.0023, -0.0023], [0.0023, 0.0023]], "spacing_A": 3.742, "rigid_binding_meV_per_A2": 15.99, "rise_of_second_sheet_by_the_dipole_eV": -0.003, "before_relaxing": {"symbols": ["S", "Pt", "Te", "S", "Pt", "Te", "S", "Pt", "Te", "S", "W", "Se", "S", "W", "Se", "S", "W", "Se", "S", "W", "Se"], "cell": [[6.490447, 0.0, 0.0], [-3.245223, 5.620892, 0.0], [0.0, 0.0, 23.312082]], "positions": [[2.163483, 3.747261, 7.0], [1e-06, 3.747261, 8.208981], [1.081742, 1.87363, 9.6527], [2.163482, -0.0, 7.0], [0.0, 0.0, 8.208981], [-2.163482, 3.74726, 9.6527], [-1.081741, 1.87363, 7.0], [3.245224, 1.873631, 8.208981], [4.326965, -1e-06, 9.6527], [0.31, 2.04363, 16.312082], [-1.312611, 2.980446, 14.782309], [0.31, 2.04363, 13.0817], [3.555224, 2.04363, 16.312082], [1.932612, 2.980446, 14.782309], [3.555224, 2.04363, 13.0817], [-1.312611, 4.854076, 16.312082], [0.31, 0.17, 14.782309], [-1.312611, 4.854076, 13.0817], [1.932613, 4.854076, 16.312082], [3.555224, 0.17, 14.782309], [1.932613, 4.854076, 13.0817]]}, "relaxed": {"symbols": ["S", "Pt", "Te", "S", "Pt", "Te", "S", "Pt", "Te", "S", "W", "Se", "S", "W", "Se", "S", "W", "Se", "S", "W", "Se"], "cell": [[6.490447, 0.0, 0.0], [-3.245223, 5.620892, 0.0], [0.0, 0.0, 23.627684]], "positions": [[2.162856, 3.747638, 7.000014], [-0.000313, 3.74738, 8.210625], [1.086259, 1.873349, 9.656102], [2.162937, -0.000655, 7.000138], [-0.000213, -0.000423, 8.211591], [4.325336, 3.744123, 9.659687], [5.409311, 1.873445, 7.0], [3.24506, 1.873388, 8.207751], [1.078379, 5.623821, 9.658839], [0.309647, 2.043699, 16.627684], [-1.313686, 2.981243, 15.099603], [0.306875, 2.045113, 13.404583], [3.555047, 2.043549, 16.626674], [1.932413, 2.980058, 15.099654], [3.555348, 2.042749, 13.397047], [-1.312546, 4.854295, 16.627128], [0.310298, 0.170093, 15.100013], [-1.31003, 4.856275, 13.399725], [1.932887, 4.853987, 16.627336], [3.555893, 0.170001, 15.099097], [1.935264, 4.852153, 13.401236]]}}, "notes_on_the_results": {"warnings": ["One barrier is too near zero for this method to settle the type of alignment."]}, "run_times": ["r²SCAN+rVV10 relaxation of a free sheet in VASP, on 8×8 k-points (3 atoms): 341 s on 16 vCPUs (Intel Xeon).", "r²SCAN and HSE06 bands of a free sheet in VASP, on 12×12 k-points (3 atoms): 122 s on 16 vCPUs (AMD EPYC).", "r²SCAN bands of a free sheet with spin–orbit coupling in VASP, on 24×24 k-points (3 atoms): 206 s on 16 vCPUs (Intel Xeon).", "r²SCAN+rVV10 relaxation of a free sheet in VASP, on 10×10 k-points (3 atoms): 328 s on 16 vCPUs (Intel Xeon).", "r²SCAN and HSE06 bands of a free sheet in VASP, on 18×18 k-points (3 atoms): 591 s on 16 vCPUs (AMD EPYC).", "r²SCAN bands of a free sheet with spin–orbit coupling in VASP, on 36×36 k-points (3 atoms): 524 s on 16 vCPUs (AMD EPYC).", "r²SCAN+rVV10 search for the stack's spacing in VASP, on 4×4 k-points (21 atoms): 1,044 s on 16 vCPUs (AMD EPYC).", "r²SCAN+rVV10 relaxation of the stack in VASP, on 4×4 k-points (21 atoms): 519 s on 16 vCPUs (AMD EPYC).", "r²SCAN+rVV10 energy and dipole of the stack in VASP, on 4×4 k-points (21 atoms): 246 s on 16 vCPUs (Intel Xeon).", "r²SCAN+rVV10 energy and dipole of the stack's lower sheet in VASP, on 4×4 k-points (9 atoms): 136 s on 16 vCPUs (AMD EPYC).", "r²SCAN+rVV10 energy and dipole of the stack's upper sheet in VASP, on 4×4 k-points (12 atoms): 214 s on 16 vCPUs (AMD EPYC)."]}